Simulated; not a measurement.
{"formula": "Y2Pt3ZnAl4", "space_group": "P-4m2", "property": "electric field gradients and quadrupole couplings", "method": {"name": "r²SCAN", "program": "dft", "known_error": "These runs use's own PAW data, which differ from the ground state's."}, "notes": ["The gradients are for atoms at rest. Vzz is the tensor's principal value of largest size. A coupling is the size of eQVzz/h, for the isotope's tabulated quadrupole moment Q (Stone, IAEA, INDC(NDS)-0833, 2021). A site's number counts its element's sites in the structure's order.", "Spin–orbit coupling is left out, which can move the gradients at and beside Pt. In our tests it moved some heavy elements' by next to nothing, and Bi's in Bi₂Se₃ by over half.", "At Y, Zn, Al1, Al2 and Al3, a coarser mesh of k-points may change the gradient by up to a quarter, or by 0.04 × 10²¹ V/m² where it is small."], "caution": "Some of these results are doubtful; see the notes after them.", "values": {"sites": {"Y": {"Vzz_1e21_V_per_m2": 5.06, "asymmetry": 0.14}, "Pt1": {"Vzz_1e21_V_per_m2": -11.9, "asymmetry": 0.0, "Vzz_axis": "along c"}, "Pt2": {"Vzz_1e21_V_per_m2": -2.27, "asymmetry": 0.75, "Vzz_axis": "at right angles to c"}, "Zn": {"Vzz_1e21_V_per_m2": -1.08, "asymmetry": 0.0, "isotope": "67Zn", "quadrupole_coupling_size_MHz": 3.19, "highest_NQR_line_MHz": 0.957}, "Al1": {"Vzz_1e21_V_per_m2": -0.31, "asymmetry": 0.0, "isotope": "27Al", "quadrupole_coupling_size_MHz": 1.08, "highest_NQR_line_MHz": 0.324}, "Al2": {"Vzz_1e21_V_per_m2": -0.27, "asymmetry": 0.0, "isotope": "27Al", "quadrupole_coupling_size_MHz": 0.967, "highest_NQR_line_MHz": 0.29}, "Al3": {"Vzz_1e21_V_per_m2": 1.37, "asymmetry": 0.16, "isotope": "27Al", "quadrupole_coupling_size_MHz": 4.86, "highest_NQR_line_MHz": 1.45}}}, "structure": {"cell": {"a": 4.167, "c": 10.556}, "sites": [["Y", "2g", 0, 0.5, 0.2508], ["Pt", "1a", 0, 0, 0], ["Pt", "2g", 0, 0.5, 0.6343], ["Zn", "1b", 0.5, 0.5, 0], ["Al", "1c", 0.5, 0.5, 0.5], ["Al", "1d", 0, 0, 0.5], ["Al", "2g", 0, 0.5, 0.8661]], "relaxed_in": "r²SCAN", "starting_structure": "a calculated one from the Alexandria database"}, "ground_state": {"method": "r²SCAN", "program": "dft", "energy_above_hull_meV_per_atom": 33, "magnetic_order": "none"}, "notes_on_the_results": {"notes": ["At Pt2, a coarser mesh of k-points changes the gradient by 12%.", "By Löwdin's projections in the DFT code, Pt1's d orbitals hold 9.11 electrons, and dxy + dx²−y² − (dxz + dyz)/2 − dz² is +0.01, with z along the axis of Vzz; Pt2's d orbitals hold 9.06 electrons, and dxy + dx²−y² − (dxz + dyz)/2 − dz² is −0.01, with z along the axis of Vzz. These counts move charge from anions to cations, so they compare only between sites with like neighbours, and to about 0.03 electron. A positive imbalance makes Vzz more positive, but uneven p orbitals, which aren't counted, often outweigh it.", "The gradient at Pt1 and Pt2 is what is left of large parts that cancel.", "We haven't compared a gradient at Pt1 and Pt2 with measurement, so the known error doesn't cover it."]}, "run_times": {"this_property": ["r²SCAN single point with electric field gradients (10 atoms, 2,250 k-points): 88 s on 4 vCPUs (Intel Xeon).", "r²SCAN single point with electric field gradients on a coarser k-mesh as a check (10 atoms, 968 k-points): 65 s on 4 vCPUs (Intel Xeon).", "r²SCAN single point (10 atoms, 486 k-points): 27 s on 4 vCPUs (AMD EPYC).", "Together these used 12 vCPU-minutes."]}}